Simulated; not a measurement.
{"formula": "Ti3Cr8Al", "space_group": "R3m", "property": "magnetic ground state among collinear orders", "method": {"name": "r²SCAN", "program": "dft", "known_error": "On metals of V to Ni other than oxides and halides in our tests, it told rightly whether a magnet has a net moment or is an antiferromagnet in 82 of 96, made strong magnets' net moments 14% too large on average, and gave moments to 13 of 22 that have no magnetic order. Its competing phases and elements may have used any of our builds. Put on one zero, their energies agreed within 0.13 meV per atom in nine of ten, but about one magnetic run in fifty ended in another state."}, "notes": ["r²SCAN puts the magnetic metals Cr, Fe and Co too low in energy beside many of their compounds, so one that has been made can seem unstable, most of all where that element is among its competing phases."], "structure": {"cell": {"a": 4.802, "c": 23.561}, "sites": [["Ti", "3a", 0, 0, 0], ["Ti", "3a", 0, 0, 0.1255], ["Ti", "3a", 0, 0, 0.501], ["Cr", "3a", 0, 0, 0.3137], ["Cr", "3a", 0, 0, 0.812], ["Cr", "9b", 0.167, 0.833, 0.3957], ["Cr", "9b", 0.1671, 0.8329, 0.8966], ["Al", "3a", 0, 0, 0.6255]], "relaxed_in": "r²SCAN", "starting_structure": "a calculated one, made by putting other elements into a structure from the Materials Project or the Crystallography Open Database and relaxing it with the learned potential PET-OMat"}, "values": {"magnetic_order": "none", "kind_of_order_is_decided_in_this_method": true, "net_moment_μB_per_formula_unit": 0.0}, "ground_state": {"method": "r²SCAN", "program": "dft", "energy_above_hull_meV_per_atom": 202}, "notes_on_the_results": {"notes": ["No lower state came from starting with parallel or opposed spins."]}}